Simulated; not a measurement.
{"formula": "Tl2TeI6", "space_group": "P2_1/c", "property": "the band gap in LAK, TASK, mTASK or HLE17, semilocal stand-ins for a hybrid", "method": {"name": "a meta-GGA made for gaps, starting from the crystal as relaxed in r²SCAN+rVV10", "program": "VASP 6.6.1", "settings": {"functional": "HLE17"}, "run_in": "HLE17", "in_general": "Each meta-GGA is self-consistent on the ground state's structure and magnetic order, without spin–orbit coupling. Against measured gaps, our mean signed errors for s–p semiconductors and for insulators over 4.5 eV were: TASK +0.1 and −0.5 eV, mTASK +0.4 and +0.5, LAK −0.2 and −2.4, HLE17 −0.3 and −1.7, and r²SCAN −0.6 and −2.5. All were low for oxides with empty d shells, and TASK averaged −0.7 in oxides and fluorides. VASP gives the levels, and our own scripts find the band edges. Any check in GPAW calls Libxc through a wrapper of our own for LAK and HLE17, and makes some of its PAW files afresh.", "caveats": ["HLE17's authors scaled its exchange and correlation empirically, partly to match semiconductors' measured band gaps, and this crystal may have been among those used."]}, "values": {"band_gap_in_HLE17_in_eV": 1.69, "excess_of_the_least_direct_gap_over_the_band_gap_in_HLE17_in_eV": 0.07}, "structure": {"cell": {"a": 7.682, "b": 8.34, "c": 13.541, "beta": 123.75}, "sites": [["Tl", "4e", 0.2903, 0.096, 0.753], ["Te", "2a", 0, 0, 0], ["I", "4e", 0.1619, 0.0061, 0.2553], ["I", "4e", 0.2266, 0.6947, 0.0394], ["I", "4e", 0.3616, 0.1917, 0.0443]], "relaxed_in": "r²SCAN+rVV10", "starting_structure": "a measured one from the Crystallography Open Database"}, "notes_on_the_results": {"notes": ["Band gap in HLE17, by VASP, on the structure that r²SCAN+rVV10 gave: 1.69 eV, indirect, from a point near k = (0.06, 0.21, −0.28) to the zone-boundary point k = (0.5, 0, 0). The least direct gap is 1.76 eV, at the zone-boundary point k = (0.5, 0, 0). Here k is in the reciprocal axes of the conventional cell.", "Band gap in r²SCAN+rVV10 itself, by our DFT code in the ground state: 1.67 eV, indirect, from a point near k = (0.08, 0.19, −0.26) to the zone-boundary point k = (0.5, 0, 0)."]}, "run_times": {"this_calculation": ["VASP, HLE17 ground state and band-edge search (18 atoms, 18 k-points): 18 min on 16 vCPUs (AMD EPYC)."]}}